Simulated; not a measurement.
{"series": "desorption of a radical, as the reaction changes (crystal: InSb; face: (110); cover of the other sites: none; other atom's group: nothing; at a surface In atom)", "what_changes": "the reaction", "about": "These values are gathered from the members' own records, and the series may have further members that aren't given here. A pair of members is compared in the methods that have both. The methods disagree on it if two put it in opposite orders, each by more than any stated margin, and it's otherwise too close to tell if one is within that margin. Signs are counted likewise. A percentage is null where the mean size is within the margin. Agreement between methods doesn't show that they're right.", "quantities": [{"quantity": "the desorption energy, in eV", "methods_and_checks": ["Plane-wave PAW DFT on slabs in the DFT code, with no zero-point terms. A learned potential proposed the structures, r²SCAN+rVV10 converged them, and any other method is a single point on those. Too few measurements were found to check this sort of step. Against the measured barrier to methyl's desorption from GaAs(001), whose face and coverage needn't be ours, r²SCAN+rVV10 was 0.37 eV too low (19% of its size). On the same structures the error was 0.26 eV (13%) in HSE06-D3(BJ), 0.36 eV (18%) in rev-vdW-DF2, 0.74 eV (38%) in RPBE. RPBE has no dispersion term, so can put a state that dispersion binds, as it does a large adsorbed molecule, far too high. The methods' agreement is therefore also counted without it."], "members": [{"member": "CH₃* → CH₃(g)", "r²SCAN+rVV10": 1.17, "HSE06-D3(BJ)": 1.27, "rev-vdW-DF2": 1.26, "RPBE": 0.93}, {"member": "Cl* → Cl(g)", "note": "The program warned of one of its states in HSE06-D3(BJ).", "r²SCAN+rVV10": 2.76, "HSE06-D3(BJ)": 2.55, "rev-vdW-DF2": 2.82, "RPBE": 2.46}, {"member": "C₂H₅* → C₂H₅(g)", "r²SCAN+rVV10": 0.98, "HSE06-D3(BJ)": 1.09, "rev-vdW-DF2": 1.06, "RPBE": 0.64}, {"member": "H* → H(g)", "r²SCAN+rVV10": 1.54, "HSE06-D3(BJ)": 1.43, "rev-vdW-DF2": 1.58, "RPBE": 1.37}], "agreement": {"margin": 0.03, "all methods but RPBE": {"on_each_member's_sign": {"agree": 4, "disagree": 0}, "on_each_pair's_order": {"agree": 6, "disagree": 0}}, "all methods": {"on_each_member's_sign": {"agree": 4, "disagree": 0}, "on_each_pair's_order": {"agree": 6, "disagree": 0}}, "HSE06-D3(BJ) against r²SCAN+rVV10": {"on_each_member's_sign": {"agree": 4, "disagree": 0}, "on_each_pair's_order": {"agree": 6, "disagree": 0}, "mean_difference": -0.0275, "mean_absolute_difference_as_percent_of_the_mean_size": 8.2, "mean_absolute_difference_in_changes_between_members_as_percent_of_their_mean_size": 20.5}, "rev-vdW-DF2 against r²SCAN+rVV10": {"on_each_member's_sign": {"agree": 4, "disagree": 0}, "on_each_pair's_order": {"agree": 6, "disagree": 0}, "mean_difference": 0.0675, "mean_absolute_difference_as_percent_of_the_mean_size": 4.2, "mean_absolute_difference_in_changes_between_members_as_percent_of_their_mean_size": 3.0}, "RPBE against r²SCAN+rVV10": {"on_each_member's_sign": {"agree": 4, "disagree": 0}, "on_each_pair's_order": {"agree": 6, "disagree": 0}, "mean_difference": -0.262, "mean_absolute_difference_as_percent_of_the_mean_size": 16.3, "mean_absolute_difference_in_changes_between_members_as_percent_of_their_mean_size": 10.0}}}]}